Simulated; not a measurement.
{"series": "The ions of NbFₙCl2, in the gas", "what_changes": "the number of F ligands, n", "about": "These values are gathered from the members' own records, and the series may have further members that aren't given here. A pair of members is compared in the methods that have both. The methods disagree on it if two put it in opposite orders, each by more than any stated margin, and it's otherwise too close to tell if one is within that margin. Signs are counted likewise. A percentage is null where the mean size is within the margin. Agreement between methods doesn't show that they're right.", "quantities": [{"quantity": "the vertical ionisation energy, in eV", "methods_and_checks": ["Single points in PySCF, in a triple-zeta basis with diffuse functions (quadruple zeta for CCSD(T)), on ωB97X-D3(BJ) structures, with a shared spin–orbit shift and, unless the value is vertical, zero-point energy. A member may never have been made. The check that follows covers only the members that are marked as within it. On 24 measured vertical ionisation energies of transition metals' compounds (d⁰ and d¹⁰ halides and oxides, metallocenes and two carbonyls), ωB97M-V is off by a mean of 0.22 eV (2.3%), which passes the limit of 5% that was set beforehand, as do its trends."], "members": [{"member": "NbCl2", "ωB97M-V": 8.22, "PBE0-D3(BJ)": 8.33, "r²SCAN-D4": 8.46, "B2GP-PLYP-D3(BJ)": 8.3, "CCSD(T)": 8.41}, {"member": "NbFCl2", "ωB97M-V": 8.52, "PBE0-D3(BJ)": 8.45, "r²SCAN-D4": 8.23, "B2GP-PLYP-D3(BJ)": 8.32, "CCSD(T)": 8.38}, {"member": "NbF2Cl2", "ωB97M-V": 8.57, "PBE0-D3(BJ)": 8.44, "r²SCAN-D4": 8.12, "B2GP-PLYP-D3(BJ)": 8.27, "CCSD(T)": 8.36}, {"member": "NbF3Cl2", "ωB97M-V": 12.62, "PBE0-D3(BJ)": 12.28, "r²SCAN-D4": 11.95, "B2GP-PLYP-D3(BJ)": 12.56, "CCSD(T)": 12.63}], "agreement": {"margin": 0.05, "all methods": {"on_each_member's_sign": {"agree": 4, "disagree": 0}, "on_each_pair's_order": {"agree": 3, "disagree": 2, "too_close_to_tell": 1}}, "PBE0-D3(BJ) against ωB97M-V": {"on_each_member's_sign": {"agree": 4, "disagree": 0}, "on_each_pair's_order": {"agree": 5, "disagree": 0, "too_close_to_tell": 1}, "mean_difference": -0.108, "mean_absolute_difference_as_percent_of_the_mean_size": 1.7, "mean_absolute_difference_in_changes_between_members_as_percent_of_their_mean_size": 10.6}, "r²SCAN-D4 against ωB97M-V": {"on_each_member's_sign": {"agree": 4, "disagree": 0}, "on_each_pair's_order": {"agree": 3, "disagree": 2, "too_close_to_tell": 1}, "mean_difference": -0.292, "mean_absolute_difference_as_percent_of_the_mean_size": 4.4, "mean_absolute_difference_in_changes_between_members_as_percent_of_their_mean_size": 21.8}, "B2GP-PLYP-D3(BJ) against ωB97M-V": {"on_each_member's_sign": {"agree": 4, "disagree": 0}, "on_each_pair's_order": {"agree": 3, "disagree": 0, "too_close_to_tell": 3}, "mean_difference": -0.12, "mean_absolute_difference_as_percent_of_the_mean_size": 1.7, "mean_absolute_difference_in_changes_between_members_as_percent_of_their_mean_size": 9.7}, "CCSD(T) against ωB97M-V": {"on_each_member's_sign": {"agree": 4, "disagree": 0}, "on_each_pair's_order": {"agree": 3, "disagree": 0, "too_close_to_tell": 3}, "mean_difference": -0.0375, "mean_absolute_difference_as_percent_of_the_mean_size": 1.5, "mean_absolute_difference_in_changes_between_members_as_percent_of_their_mean_size": 10.2}}}, {"quantity": "the adiabatic ionisation energy, in eV", "methods_and_checks": ["Single points in PySCF, in a triple-zeta basis with diffuse functions (quadruple zeta for CCSD(T)), on ωB97X-D3(BJ) structures, with a shared spin–orbit shift and, unless the value is vertical, zero-point energy. A member may never have been made. Each ion has the lowest form that any start reached. Other isomers weren't searched for, and may lie lower. The check that follows covers only the members that are marked as within it. On 23 measured adiabatic ionisation energies of transition metals' compounds (small oxides, carbonyls, Cp compounds and three monofluorides), ωB97M-V is off by a mean of 0.22 eV (2.9%), which passes the limit of 5% that was set beforehand, as do its trends."], "members": [{"member": "NbCl2", "ωB97M-V": 8.03, "PBE0-D3(BJ)": 8.05, "r²SCAN-D4": 8.0, "B2GP-PLYP-D3(BJ)": 8.03, "CCSD(T)": 8.13}, {"member": "NbFCl2", "ωB97M-V": 8.28, "PBE0-D3(BJ)": 8.2, "r²SCAN-D4": 8.04, "B2GP-PLYP-D3(BJ)": 8.12, "CCSD(T)": 8.18}, {"member": "NbF2Cl2", "ωB97M-V": 8.15, "PBE0-D3(BJ)": 8.03, "r²SCAN-D4": 7.81, "B2GP-PLYP-D3(BJ)": 7.94, "CCSD(T)": 8.02}, {"member": "NbF3Cl2", "ωB97M-V": 10.9, "PBE0-D3(BJ)": 10.75, "r²SCAN-D4": 10.73, "B2GP-PLYP-D3(BJ)": 10.92, "CCSD(T)": 10.99}], "agreement": {"margin": 0.05, "all methods": {"on_each_member's_sign": {"agree": 4, "disagree": 0}, "on_each_pair's_order": {"agree": 4, "disagree": 1, "too_close_to_tell": 1}}, "PBE0-D3(BJ) against ωB97M-V": {"on_each_member's_sign": {"agree": 4, "disagree": 0}, "on_each_pair's_order": {"agree": 5, "disagree": 0, "too_close_to_tell": 1}, "mean_difference": -0.0825, "mean_absolute_difference_as_percent_of_the_mean_size": 1.0, "mean_absolute_difference_in_changes_between_members_as_percent_of_their_mean_size": 6.3}, "r²SCAN-D4 against ωB97M-V": {"on_each_member's_sign": {"agree": 4, "disagree": 0}, "on_each_pair's_order": {"agree": 4, "disagree": 1, "too_close_to_tell": 1}, "mean_difference": -0.195, "mean_absolute_difference_as_percent_of_the_mean_size": 2.2, "mean_absolute_difference_in_changes_between_members_as_percent_of_their_mean_size": 11.4}, "B2GP-PLYP-D3(BJ) against ωB97M-V": {"on_each_member's_sign": {"agree": 4, "disagree": 0}, "on_each_pair's_order": {"agree": 5, "disagree": 1}, "mean_difference": -0.0875, "mean_absolute_difference_as_percent_of_the_mean_size": 1.1, "mean_absolute_difference_in_changes_between_members_as_percent_of_their_mean_size": 9.7}, "CCSD(T) against ωB97M-V": {"on_each_member's_sign": {"agree": 4, "disagree": 0}, "on_each_pair's_order": {"agree": 4, "disagree": 1, "too_close_to_tell": 1}, "mean_difference": -0.01, "mean_absolute_difference_as_percent_of_the_mean_size": 1.2, "mean_absolute_difference_in_changes_between_members_as_percent_of_their_mean_size": 10.1}}}, {"quantity": "the adiabatic electron affinity, in eV", "methods_and_checks": ["Single points in PySCF, in a triple-zeta basis with diffuse functions (quadruple zeta for CCSD(T)), on ωB97X-D3(BJ) structures, with a shared spin–orbit shift and, unless the value is vertical, zero-point energy. A member may never have been made. Each ion has the lowest form that any start reached. Other isomers weren't searched for, and may lie lower. The check that follows covers only the members that are marked as within it. On 36 measured adiabatic electron affinities of transition metals' compounds (mostly oxides and carbonyls, with only two halides), ωB97M-V is off by a mean of 0.20 eV (9.8%), which passes the limit of 12% that was set beforehand, as do its trends."], "members": [{"member": "NbCl2", "note": "The methods disagree on the spin of NbCl2⁻: the quintet is lower in PBE0-D3(BJ) and r²SCAN-D4, by up to 0.48 eV. The relaxed NbCl2⁻ is taken as the triplet in every method. The methods disagree on the spin of NbCl2⁻: the singlet is lower in r²SCAN-D4, by up to 0.03 eV. The relaxed NbCl2⁻ is taken as the triplet in every method.", "ωB97M-V": 1.46, "PBE0-D3(BJ)": 1.08, "r²SCAN-D4": 0.93, "B2GP-PLYP-D3(BJ)": 1.31, "CCSD(T)": 1.37}, {"member": "NbFCl2", "ωB97M-V": 1.73, "PBE0-D3(BJ)": 1.72, "r²SCAN-D4": 1.65, "B2GP-PLYP-D3(BJ)": 1.66, "CCSD(T)": 1.71}, {"member": "NbF2Cl2", "note": "The singlet of NbF2Cl2⁻ lies too close to its triplet to be sure of its spin.", "ωB97M-V": 2.0, "PBE0-D3(BJ)": 1.88, "r²SCAN-D4": 1.74, "B2GP-PLYP-D3(BJ)": 1.89, "CCSD(T)": 1.93}, {"member": "NbF3Cl2", "ωB97M-V": 2.9, "PBE0-D3(BJ)": 2.71, "r²SCAN-D4": 2.46, "B2GP-PLYP-D3(BJ)": 2.69, "CCSD(T)": 2.78}], "agreement": {"margin": 0.05, "all methods": {"on_each_member's_sign": {"agree": 4, "disagree": 0}, "on_each_pair's_order": {"agree": 6, "disagree": 0}}, "PBE0-D3(BJ) against ωB97M-V": {"on_each_member's_sign": {"agree": 4, "disagree": 0}, "on_each_pair's_order": {"agree": 6, "disagree": 0}, "mean_difference": -0.175, "mean_absolute_difference_as_percent_of_the_mean_size": 8.7, "mean_absolute_difference_in_changes_between_members_as_percent_of_their_mean_size": 25.7}, "r²SCAN-D4 against ωB97M-V": {"on_each_member's_sign": {"agree": 4, "disagree": 0}, "on_each_pair's_order": {"agree": 6, "disagree": 0}, "mean_difference": -0.328, "mean_absolute_difference_as_percent_of_the_mean_size": 16.2, "mean_absolute_difference_in_changes_between_members_as_percent_of_their_mean_size": 33.3}, "B2GP-PLYP-D3(BJ) against ωB97M-V": {"on_each_member's_sign": {"agree": 4, "disagree": 0}, "on_each_pair's_order": {"agree": 6, "disagree": 0}, "mean_difference": -0.135, "mean_absolute_difference_as_percent_of_the_mean_size": 6.7, "mean_absolute_difference_in_changes_between_members_as_percent_of_their_mean_size": 10.0}, "CCSD(T) against ωB97M-V": {"on_each_member's_sign": {"agree": 4, "disagree": 0}, "on_each_pair's_order": {"agree": 6, "disagree": 0}, "mean_difference": -0.075, "mean_absolute_difference_as_percent_of_the_mean_size": 3.7, "mean_absolute_difference_in_changes_between_members_as_percent_of_their_mean_size": 7.0}}}, {"quantity": "the peak of the total cross section for ionisation by electrons, in Å²", "methods_and_checks": ["The binary-encounter-Bethe (BEB) model, on PySCF's Hartree–Fock orbitals with its threshold moved to DFT's ionisation energy, or on G₀W₀'s levels from ωB97X-D3(BJ). Both have core potentials beyond Ne. On 1 measured peak cross section of a transition metal's compound, BEB on Hartree–Fock's levels is off by 0.30 Å² (2.0%), but that is too few to judge."], "members": [{"member": "NbCl2", "BEB on Hartree–Fock's levels": 11.0, "BEB on G₀W₀'s levels": 12.4}, {"member": "NbFCl2", "BEB on Hartree–Fock's levels": 11.0, "BEB on G₀W₀'s levels": 12.8}, {"member": "NbF2Cl2", "BEB on Hartree–Fock's levels": 11.2, "BEB on G₀W₀'s levels": 13.2}, {"member": "NbF3Cl2", "BEB on Hartree–Fock's levels": 11.3, "BEB on G₀W₀'s levels": 13.5}], "agreement": {"BEB on G₀W₀'s levels against BEB on Hartree–Fock's levels": {"on_each_member's_sign": {"agree": 4, "disagree": 0}, "on_each_pair's_order": {"agree": 5, "disagree": 0, "too_close_to_tell": 1}, "mean_difference": 1.85, "mean_absolute_difference_as_percent_of_the_mean_size": 16.6, "mean_absolute_difference_in_changes_between_members_as_percent_of_their_mean_size": 236.4}}}, {"quantity": "the mean static electronic polarisability, in Å³", "methods_and_checks": ["ωB97M-V without its VV10 term, in PySCF, with all electrons in x2c-TZVPPall and diffuse functions. The polarisability is the electronic part alone, from the dipole in small static fields. The check that follows covers only the members that are marked as within it. On 16 measured polarisabilities (of hydrides, halides, three metallocenes and OsO4), ωB97M-V is off by a mean of 0.31 Å³ (3.6%), which passes the limit of 6% that was set beforehand, as do its trends."], "members": [{"member": "NbCl2", "ωB97M-V": 11.2}, {"member": "NbFCl2", "ωB97M-V": 10.5}, {"member": "NbF2Cl2", "ωB97M-V": 10.1}, {"member": "NbF3Cl2", "ωB97M-V": 10.6}]}]}